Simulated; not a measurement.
{"formula": "Ba2LaBiO6", "space_group": "C2/m", "property": "point defect", "of": {"defect": "Bi vacancy"}, "method": {"name": "DD-RSH-CAM supercell at one k-point, with the atoms held where r²SCAN left them after a search in PBEsol, and corrected for its size", "program": "VASP 6.6.1, with our DFT code for the band gap and the permittivities, and pydefect 0.10.1 for the correction", "known_error": "This sort of defect wasn't checked systematically, but donors' levels deeper than 0.1 eV were 0.4 eV from measured ones on average, and anion vacancies' 0.2 eV."}, "notes": ["Charges from +3 to −5 were calculated, in a supercell of 60 atoms whose images lie 10.7 Å apart. There, at one mean-value k-point, away from Γ, VASP relaxed 78 defect structures with PBEsol, and then, with r²SCAN, the best at each charge that the defect held. A relaxation stops, often at its first step in the second functional, once it is predicted to gain under 4 meV more in the first or 8 meV in the second, and that gain is counted. One that runs out of steps may have up to 50 meV left. The size correction (after Kumagai and Oba) uses a static permittivity of 19 to 29 by axis.", "Only the nearest neighbours are listed, so longer bonds may be left out.", "In our tests on nine oxides of Zn, Cd or main-group metals, DD-RSH-CAM's gap was always wider than the measured one, by 0.7 eV on average. So this gap may be too wide, and levels may lie nearer one edge or both than is given.", "The remaining notes are on the crystal's structure and ground state.", "The gap in r²SCAN is typically 20 to 30% too narrow, by our tests."], "caution": "Some of these results are doubtful; see the notes after them.", "structure": {"cell": {"a": 10.715, "b": 6.205, "c": 6.27, "beta": 125.11}, "sites": [["Ba", "4i", 0.2475, 0, 0.739], ["La", "2a", 0, 0, 0], ["Bi", "2d", 0, 0.5, 0.5], ["O", "4i", 0.266, 0, 0.1887], ["O", "8j", 0.043, 0.2613, 0.3099]], "relaxed_in": "r²SCAN", "starting_structure": "a calculated one from the Materials Project"}, "values": {"host_band_gap_eV": 4.63, "stable_charges": null, "transition_levels": [{"charges": "+3/+2", "above_valence_band_eV": 1.19, "below_conduction_band_eV": 3.44}, {"charges": "+2/-1", "above_valence_band_eV": null, "below_conduction_band_eV": null}, {"charges": "-1/-3", "above_valence_band_eV": 3.07, "below_conduction_band_eV": 1.56}, {"charges": "-3/-5", "above_valence_band_eV": null, "below_conduction_band_eV": null}]}, "ground_state": {"method": "r²SCAN", "program": "our DFT code", "energy_above_hull_meV_per_atom": 0, "magnetic_order": "none"}, "notes_on_the_results": {"notes": ["VASP then ran DD-RSH-CAM on ten of the defect's structures and on the perfect cell, with the atoms held. Those are the states that were stable in r²SCAN or might become so, and the hybrid hasn't tested any other charge. The valence-band top is the perfect cell's highest level, moved by r²SCAN's step from its k-point to the true top, and the gap of 4.6 eV is DD-RSH-CAM's by our DFT code. These values leave out spin–orbit coupling, which narrows the ground state's gap by 0.03 eV. DD-RSH-CAM's share of exact exchange falls from 100% at short range to 22% at long range, which is the inverse of the crystal's electronic permittivity, and is half way between at 0.4 Å.", "The study in r²SCAN has these doubts. The closed shell at a charge of +1 came out unstable beside a stable open one, from whose structure it wasn't started. So a lower form or spin of it may have been missed, and its energy and levels aren't settled. That charge may be the lowest in mid-gap, so the energy there isn't settled. The hybrid ran only on its structures, so a level beside a charge of +1 isn't settled here either.", "A hybrid can put a charge's structures and spins in another order than r²SCAN does, and tends to favour bonds between anions. So any other one that r²SCAN had relaxed was to be repeated too, if by r²SCAN's differences of energy it would come within 0.2 eV of being stable in DD-RSH-CAM, or within 0.8 eV where it has more such bonds than r²SCAN's choice. That added one run, at a charge of −2, but that changes none of the stable states.", "The level (+3/+2) lies 1.19 eV above the valence-band top and 3.44 eV below the conduction-band bottom. (+2/−1) isn't settled, and came out 2.84 eV above the valence-band top and 1.79 eV below the conduction-band bottom. It takes more than one electron at once (negative U), and there the charge +1 lies 0.97 eV higher and 0 lies 0.11 eV higher. (−1/−3) lies 3.07 eV above the valence-band top and 1.56 eV below the conduction-band bottom. It takes more than one electron at once, but a charge between may be stable, so a negative U isn't shown.", "At a charge of −5, its 6 nearest O (at first 2.11 Å away) move about 0.25 Å outwards. At a charge of −3, one O atom nearby moves 1.0 Å, and then has 1 O at 1.48 Å, while one other O atom moves 1.0 Å. At a charge of −1, one O atom nearby moves 1.2 Å, and then has 1 O at 1.49 Å, while 2 other O atoms move 1.0 Å, and 4 atoms have between them formed 2 O–O bonds of 1.48 Å. At a charge of +2, with one unpaired electron and 97% of the atoms' spin on two O, one O atom nearby moves 1.3 Å, and then has 1 O at 1.34 Å, while 4 other O atoms move 0.7 to 1.2 Å, and 6 atoms have between them formed 3 O–O bonds of 1.34 to 1.47 Å. At a charge of +3, one O atom nearby moves 1.9 Å, into the empty site, and then has 2 O at 1.40 to 1.58 Å, while 2 other O atoms move 1.2 Å, and 6 atoms have between them formed 4 O–O bonds of 1.40 to 1.58 Å.", "At a charge of 0, DD-RSH-CAM leaves a force of 3.1 eV/Å, net of any in the perfect cell, on an atom of a localised state that misses being stable by 0.11 eV, so that state might gain up to some tenths of an eV by relaxing.", "At a charge of −3 or above, the vacancy's holes can bond the anions around it in many ways. So further starting structures brought those anions together, or moved one towards the empty site. The most promising new structures, if any, were also relaxed in r²SCAN, and count where it finds them clearly lower. A still lower one isn't ruled out. At a charge of −5 the correction for the cell's size is 3.8 eV. It takes the charge as a point, and hasn't been tested here at so high a charge, so what rests on that state is less sure than usual.", "Separate calculations, on this crystal or similar ones, suggest that, at a charge of −2, −4 or −5, the vacancy may have a lower structure than this search found, in which an atom of another element has left its own site for the empty one. So the values that this is estimated to change most aren't given, and others may be off by some tenths of an eV. The other values and notes are for the structures that were found, which may persist behind a barrier that wasn't calculated."]}, "run_times": {"this_property": ["Our DFT code, r²SCAN DFPT permittivity and Born charges with their ground state (10 atoms, 96 k-points, further k-points of its own for the field's response): 19 s on 16 vCPUs (AMD EPYC).", "Our DFT code, RPA@r²SCAN dielectric matrix at one q-point with its ground state (10 atoms, 4 k-points, 711 empty bands, 150 eV screening cutoff): 15 s on 16 vCPUs (AMD EPYC).", "Our DFT code, DD-RSH-CAM single point (10 atoms, 60 k-points): 68 s on 16 vCPUs (AMD EPYC).", "Our DFT code, DD-RSH-CAM's screened stand-in single point with band energies (10 atoms, 60 k-points, bands at 6 k-points): 2.1 min on 16 vCPUs (AMD EPYC).", "Our DFT code, r²SCAN single point (10 atoms, 60 k-points): 8 s on 4 vCPUs (AMD EPYC).", "Our DFT code, HSE06 single point with band energies (10 atoms, 60 k-points, bands at 6 k-points): 86 s on 16 vCPUs (AMD EPYC).", "Our DFT code, r²SCAN single point with band energies (10 atoms, 5×5×5 k-mesh, bands at 4 k-points): 12 s on 4 vCPUs (AMD EPYC).", "Our DFT code, r²SCAN DFPT Γ-point phonons, permittivity and Born charges with their ground state (10 atoms, 96 k-points, further k-points of its own for the field's response): 30 s on 16 vCPUs (AMD EPYC).", "pydefect, finite-size charge corrections, 106 runs: 2 to 5 s each on 4 vCPUs, summing to 4.8 min.", "Its runs, timed or not, include those on the perfect crystal, and the semilocal search for the defect's structures."]}}